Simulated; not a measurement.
{"film": "amorphous InGaZnO₄ of low density (5.53 g/cm³)", "defect": "one added H", "method": "Plane-wave PAW DFT in VASP 6.6.1, with the potentials In_d, Ga_d_GW, Zn, O and H, at 450 eV, in a periodic amorphous cell of about 72 metal atoms, made self-consistent at the one k-point (¼, ¼, ¼). Each run begins with a rough one in PBEsol, which in a charged cell gives a BRMIX warning, as it starts from neutral atoms. Every run is a single point at a structure that r²SCAN relaxed in our DFT code, in a cell that a learned potential had quenched. A defect's structure is a minimum from a search about one site. It needn't be the lowest there, nor its charge the stable one. The cell has one defect for about 100 O, and a uniform background cancels any charge. Its O are matched to the perfect film's by the least movement, which also names any vacant site, and a distance from the defect is from the nearest of that site and its H. r²SCAN and LAK are meta-GGAs, and HSE06 is a screened hybrid. A shift is a core electron's binding energy, as XPS sees it, less its element's mean in the perfect cell. An initial-state shift has no hole, and is that of the depth of r²SCAN's 1s level, for the metals too. A shift with the hole comes from the cost in total energy of taking an electron from one atom's O 1s, In 3d, Ga 2p or Zn 2p shell and out of the cell, while the valence electrons relax, without spin, and the atoms and the other core electrons are held. That cost less the 1s level's depth is set against its mean over eight O, or two atoms of that metal, drawn at random from the perfect cell, and the difference is added to the initial-state shift. A defect's cell is aligned with the perfect one on the levels of the half of the atoms that lie furthest from the defect. The atoms described are any hydroxyl's O, the nearest metal to any H on metal and, where electrons are trapped, the nearby metal or pair of metals whose spheres gain most s electrons in r²SCAN. Beside an H, those must also match the metals that hold the electrons in our DFT code. If that leaves no O or no metal, the most changed one is added, which is that within 4 Å whose 1s level the defect moves most, up or down. In, Ga and Zn count as bonded to O within 2.65, 2.35 and 2.5 Å, and to H within 2.45, 2.2 and 2.25, and H to O within 1.3.", "film's_making": "The film is modelled by 8 cubic, periodic and stoichiometric cells of 168 atoms, with no surface and no hydrogen of their own. A learned potential cooled each from a melt, at 10 K/ps from 1,900 to 700 K, in a swollen box that it then released, which left it less dense, with wider voids. r²SCAN relaxed the cells to zero pressure, though a cube keeps a shear stress of about 1 GPa, and aged them: it put a vacancy (neutral, and +2) or a proton at each O, or a hydride beside each metal atom, relaxed, undid that and relaxed again, and kept any form that was over 0.04 eV lower with no O–O or metal–metal bond. A wider search can still find lower ones. A sputtered or ALD film isn't made so, and its structure may differ.", "known_errors": "An initial-state shift can have the wrong sign beside a defect: in our first 450 or so defects, r²SCAN's hole added 0.4 to 1.0 eV at a hydroxyl, and took 0.3 to 1.0 eV from a metal with trapped electrons, 0.2 ± 0.1 from a hydride's metal and 0.1 ± 0.2 from an O beside a vacancy. Beside a charged defect that was alone, with no free carriers, the shifts would be roughly 0.2 eV higher for each positive charge and lower for each negative one, which can be 100% of them, and that isn't added. The few drawn atoms leave the zero of the shifts with a hole unsure by about 0.04 eV, or 8% of a shift of 0.5 eV. In five defects' cells, a cutoff of 600 eV or four k-points moved r²SCAN's shifts by at most 0.01 eV, or 2% of their mean size. Between gases, such shifts were within about 5% of those of PySCF with all electrons, though each metal had only two or three gases. No larger cell was tried, and no second code has repeated a film.", "lab_check": "Against hydroxyls' measured O 1s shifts in eight crystalline hydroxides and oxyhydroxides, r²SCAN's were 14% (0.16 eV) off on average, mostly too small, which passes our bar of 25%. LAK's and HSE06's were 12% off. In amorphous InGaZnO₄, ZnGa₂O₄ and ZnAl₂O₄, seven separations of O 1s from a metal's line, less the same in that metal's own oxide, were 92% (0.23 eV) off in r²SCAN, which misses that bar, though the sources themselves scatter by 0.1 to 0.3 eV. The shifts of metal–metal bonds in GaSe and InSe had the right sign and were 33% too small, but are too few for a test. No shift at a vacancy or a hydride was checked.", "series": "XPS shifts: added H atoms in amorphous InGaZnO₄ of low density (5.53 g/cm³)", "cell": {"name": "cell 5, site 101", "atoms_with_no_defect": "In24 Ga24 Zn24 O96", "side_Å": 13.09, "film's_density_g/cm³": 5.53}, "charge": "+1", "hydrogen_is": "a hydroxyl", "atoms_within_4_Å_of_the_defect_or_described_below,_by_their_numbers_in_this_cell,_xyz_in_Å": "H 168: 0.00 0.00 0.00; O 112: 0.42 0.82 0.33; O 147: -1.13 -1.56 -0.62; Zn 52: -1.40 1.41 1.26; Zn 51: -1.62 -0.08 -1.73; Zn 62: 0.98 0.09 2.21; Ga 36: 0.68 2.06 -1.11; O 141: -0.91 -0.04 2.52; In 14: 0.65 -2.56 -0.51; O 111: 1.07 -1.91 1.62; O 104: -0.22 1.13 -2.50; O 77: -2.59 1.09 -0.30; O 101: 2.01 -1.72 -1.91; O 158: 2.46 1.48 -1.62; O 97: -0.86 3.19 -0.82; In 16: -0.92 -2.10 2.79; Ga 46: 2.74 -0.07 -2.49; O 73: 2.58 0.80 2.82; O 110: 1.59 3.64 -0.42; O 166: -1.08 3.21 2.13", "about_this_form": ["A wider search in r²SCAN has since found a lower form at this site and charge."], "atoms": [{"line": "O 1s of atom 112", "is": "a hydroxyl's O", "neighbours_(and_how_many_O_each_metal_has)": "Ga at 1.92 Å (5 O), Zn at 2.09 Å (4 O), Zn at 2.13 Å (4 O); H at 0.979 Å", "from_the_defect_Å": 0.98, "in_the_perfect_film": "Ga at 1.83 Å (5 O), Zn at 1.96 Å (4 O), Zn at 2.03 Å (4 O), Zn at 2.23 Å (4 O)", "moved_from_there_Å": 0.18, "initial-state_shift_in_r²SCAN_eV": 1.08, "of_which_the_change_from_the_perfect_film_eV": 1.56, "shift_with_the_hole_eV": {"r²SCAN": 1.73, "LAK": 1.87, "HSE06": 1.75}}, {"line": "Zn 2p of atom 62", "is": "the most changed metal within 4 Å", "neighbours": "O at 1.86, 1.92, 2.08 and 2.09 Å; nearest metal Zn at 2.89 Å", "from_the_defect_Å": 2.42, "in_the_perfect_film": "O at 1.90, 1.96, 1.98 and 2.06 Å; nearest metal Zn at 2.73 Å", "moved_from_there_Å": 0.27, "initial-state_shift_in_r²SCAN_eV": 0.3, "of_which_the_change_from_the_perfect_film_eV": 0.54, "shift_with_the_hole_eV": {"r²SCAN": 0.28, "LAK": 0.27, "HSE06": 0.29}}], "other_atoms_within_4_Å": {"columns": "the atom (and its neighbours), its distance from the defect in Å, its initial-state shift in r²SCAN, and the change in that from the perfect film, in eV", "rows": ["O 147 (In2Zn) 2.02 -0.23 0.26", "Zn 52 (4 O) 2.36 0.38 0.40", "Zn 51 (4 O) 2.37 0.40 0.42", "Ga 36 (5 O) 2.44 0.03 0.38", "O 141 (InZn2) 2.68 -0.44 0.27", "In 14 (6 O) 2.69 0.42 0.09", "O 111 (In2GaZn) 2.73 0.73 0.04", "O 104 (GaZn3) 2.75 0.22 0.27", "O 77 (InZn3) 2.82 0.47 0.06", "O 101 (In2Ga2) 3.26 0.88 0.01", "O 158 (InGa2) 3.30 0.10 0.03", "O 97 (GaZn2, was GaZn3) 3.40 -0.68 0.04", "In 16 (5 O) 3.62 0.32 0.12", "Ga 46 (4 O) 3.70 0.21 -0.01", "O 73 (GaZn2) 3.91 0.14 0.14", "O 110 (InGa2Zn) 3.99 0.20 0.05", "O 166 (GaZn3) 4.00 0.43 0.07"]}, "initial-state_shifts_in_r²SCAN_of_the_cell's_95_O_other_than_a_hydroxyl's": {"mean_change_from_the_perfect_film_of_the_11_within_4_Å_eV": 0.11, "greatest_eV": {"here": 1.0, "at_the_same_sites_in_the_perfect_film": 0.98}, "number_over_+0.8_eV": {"here": 4, "at_the_same_sites_in_the_perfect_film": 4}}, "rough_addition_to_the_shifts_beside_the_defect_if_it_were_alone,_with_no_background_or_free_carriers,_as_a_point_charge_in_the_film's_calculated_static_permittivity_eV": 0.23, "mean_seconds_for_one_hole_on_16_vCPUs,_with_the_last_two_starting_from_r²SCAN's_orbitals": {"the start in PBEsol": 296, "r²SCAN": 501, "LAK": 536, "HSE06": 2710}, "run_times": ["r²SCAN ground state, with core levels and field gradients, in VASP, 2 runs (168 to 169 atoms): 516 to 653 s each on 16 vCPUs (Intel Xeon).", "single points with a core hole in r²SCAN, then LAK, then HSE06, in VASP, 2 runs (169 atoms): 3,778 to 4,310 s each on 16 vCPUs (AMD EPYC, Intel Xeon).", "LAK ground state, with core levels and field gradients, in VASP (169 atoms): 874 s on 16 vCPUs (AMD EPYC).", "HSE06 ground state, with core levels and field gradients, in VASP (169 atoms): 3,301 s on 16 vCPUs (AMD EPYC)."]}